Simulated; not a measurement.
{"formula": "CmOAt", "space_group": "P4/nmm", "property": "one free layer's structure and bands, and the energy to peel it off the crystal", "method": {"name": "r²SCAN+rVV10, with HSE06 for the gap that is marked so", "program": "dft", "known_error": "Layers with moments or a Hubbard U are all but untested against measurement, and in our tests of r²SCAN+rVV10 on others its exfoliation energies lay within the wide scatter of measurements for three crystals and 35% under the one measurement for a fourth, the gaps of 11 monolayers were on average a fifth narrower than tunnelling spectra give on a substrate (which itself narrows them), and the ionisation energies of three dichalcogenides were within 0.15 eV of the usual values on a substrate, so that with the narrow gaps their affinities came out 0.4 to 0.6 eV too large, while wide-gap BN's ionisation energy was 1.5 eV too small. Those tests were all without HSE06."}, "notes": ["The f electrons may fill other orbitals in each run in HSE06 or with spin–orbit coupling, which isn't checked, so those gaps are less sure.", "The layer's other figures leave out spin–orbit coupling.", "The free layer keeps the order of spins that it has within the crystal, and no other was tried.", "The layer was relaxed with about 14 Å of vacuum between its images, keeping its symmetry, and wasn't tested for distortions or unstable vibrations. Its cell is converged to about 0.3% by its stress, with any steps made between relaxations in fixed cells.", "The space group and the ground state are the bulk crystal's, as are the sizes of the errors in the later notes, though their warnings about the method hold for the layer too.", "The remaining notes are on the crystal's structure and ground state.", "Nearly all the compounds of At and Cm from which the hull is built are copies of like elements' compounds, so a missing competing phase is likelier than usual.", "Spin–orbit coupling, left out unless a result names it, is strong in At. In our r²SCAN tests it raised four astatides' formation energies by 0.2 eV per At atom, lowered KAtF₄'s by as much, and narrowed the astatides' gaps by up to 0.9 eV.", "The gap in r²SCAN+rVV10 is typically 20 to 30% too narrow, by our tests.", "With spin–orbit coupling a gap in r²SCAN+rVV10 is usually too narrow, so it needn't be nearer the real one than the gap without.", "r²SCAN+rVV10 can choose the wrong magnetic order, or give one to a crystal that really has none."], "caution": "Some of these results are doubtful; see the notes after them.", "values": {"exfoliation_energy_meV_per_Å2": 17.7, "exfoliation_energy_meV_per_atom": 48, "layer_band_gap_eV": 2.97, "layer_gap_is_direct": false, "layer_least_direct_gap_eV": 3.07, "layer_valence_top_at": "X", "layer_conduction_bottom_at": "Γ", "layer_band_gap_hse06_eV": 3.63, "layer_band_gap_with_spin_orbit_eV": 2.37, "layer_ionisation_energy_eV": 5.88, "layer_electron_affinity_eV": 2.91, "layer_magnetic_order": "antiferromagnetic", "layer_thickness_between_outermost_nuclei_Å": 6.25, "layer_strain_when_freed_percent": 0.0, "layer_spacing_in_the_crystal_Å": 9.5, "shortest_contact_between_layers_Å": 4.34}, "structure": {"free_layer": {"layer_group_in_its_standard_setting": "p4/nmm", "cell": {"a": 4.045, "b": 4.045, "gamma": 90.0}, "columns": ["element", "x", "y", "height_Å", "moment_within_its_sphere_μB"], "atoms": [["Cm", 0.5, 0.5, -1.149, -6.36], ["Cm", 0.0, 0.0, 1.149, 6.36], ["O", 0.0, 0.5, 0.0, 0.0], ["O", 0.5, 0.0, 0.0, 0.0], ["At", 0.0, 0.0, -3.126, 0.01], ["At", 0.5, 0.5, 3.126, -0.01]], "relaxed_in": "r²SCAN+rVV10"}, "bulk_crystal": {"origin_choice": 2, "cell": {"a": 4.045, "c": 9.5}, "sites": [["Cm", "2c", 0.25, 0.25, 0.1208], ["O", "2a", 0.75, 0.25, 0], ["At", "2c", 0.25, 0.25, 0.6717]], "relaxed_in": "r²SCAN+rVV10", "starting_structure": "a guess, made by putting other elements into another crystal's structure, with its cell estimated from like compounds, by learned potentials and a fit to DFT's volumes"}}, "ground_state": {"method": "r²SCAN+rVV10", "program": "dft", "energy_above_hull_meV_per_atom": 0, "magnetic_order": "antiferromagnetic"}, "notes_on_the_results": {"notes": ["Where the edges lie is less sure than the gap, since other valleys may come close.", "In HSE06, by the DFT code, at the same positions and without spin–orbit coupling, the layer's gap is 3.63 eV. The crystal's gap in HSE06 is 3.49 eV.", "In the DFT code's r²SCAN+rVV10, the layer's gap is 2.37 eV with spin–orbit coupling and 2.97 eV without. The run with the coupling was started with the spins along the layer's normal.", "The layer keeps about the crystal's gap, which suggests that its f electrons fill the same orbitals. If they don't, the exfoliation energy may be far off.", "The shortest contact between the crystal's layers is At–At, which may be partly a chemical bond, unlike those in the van der Waals crystals of our tests."]}, "run_times": {"this_property": ["r²SCAN+rVV10 single point, 4 runs (6 atoms, spin-polarised): from 58 s (36 k-points, cell with vacuum) to 85 s (108 k-points) on 4 vCPUs (Intel Xeon), summing to 4.8 min.", "r²SCAN+rVV10 relaxation in a fixed cell, 2 runs (6 atoms, 36 k-points, spin-polarised, cell with vacuum): 2.0 min (3 steps) and 4.4 min (5 steps) on 4 vCPUs (Intel Xeon).", "r²SCAN+rVV10 single point with band energies, 2 runs (6 atoms, 36 k-points, bands at 48 k-points, spin-polarised, cell with vacuum): 24 to 38 s each on 16 vCPUs (Intel Xeon).", "r²SCAN+rVV10 single point with band energies, 5 runs (6 atoms, spin-polarised, cell with vacuum): from 43 s (36 k-points, bands at 23 k-points) to 2.4 min (36 k-points, bands at 15 k-points) on 4 vCPUs, summing to 7.4 min.", "HSE06 single point with band energies, 2 runs (6 atoms, spin-polarised): 90 s (75 k-points, bands at 2 k-points) and 2.1 min (25 k-points, bands at 3 k-points, cell with vacuum) on 16 vCPUs (Intel Xeon).", "PBEsol+U single point (6 atoms, 16 k-points, spin-polarised): 8 s on 4 vCPUs (Intel Xeon).", "HSE06 single point (6 atoms, 75 k-points, spin-polarised): 27 s on 16 vCPUs (AMD EPYC).", "r²SCAN+rVV10+SOC single point with band energies, 2 runs (6 atoms, 25 k-points, cell with vacuum): 1.8 min (bands at 10 k-points) and 5.6 min (with a search for the band edges over many further k-points) on 16 vCPUs (Intel Xeon).", "Together these used 4.6 vCPU-hours."]}}